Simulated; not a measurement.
{"property": "capture of carriers at a defect's level", "host": "Hf₀.₅Zr₀.₅O₂ in hafnia's polar orthorhombic form, with Hf and Zr in alternate (001) planes", "formula": "HfZrO4", "space_group": "Pc", "defect": "N on a site of O next to W on a site of Hf", "symbol": "N_O–W_Hf", "level": "(+2/+1)", "series": ["Capture at the levels of N_O–W_Hf in Hf₀.₅Zr₀.₅O₂ in hafnia's polar orthorhombic form, with Hf and Zr in alternate (001) planes", "Capture at the (+2/+1) level of N_O in Hf₀.₅Zr₀.₅O₂ in hafnia's polar orthorhombic form, with Hf and Zr in alternate (001) planes, alone and with a neighbouring defect", "Capture at the (+2/+1) level of W_Hf in Hf₀.₅Zr₀.₅O₂ in hafnia's polar orthorhombic form, with Hf and Zr in alternate (001) planes, alone and with a neighbouring defect"], "method": "Every value is calculated by DFT, and not measured, in our plane-wave PAW DFT code. Each is under its method's name: the screened hybrid HSE06; DD-r²SCAN, which is r²SCAN with a share of 1/ε∞ = 0.205 of unscreened exact exchange; the middle-range hybrid HISS; or plain r²SCAN, whose gap is too narrow. The cell has 144 sites, on r²SCAN's lattice, with one mean-value k-point and smooth cutoffs centred on 510 eV (HSE06 and HISS) and 540 eV (DD-r²SCAN and r²SCAN). Each charge's start came from a search of many sites, shapes and spins in r²SCAN and HSE06, on an earlier build. HSE06 relaxed those starts. To find two states that a downhill path joins, one charge's structure is then given the other charge and relaxed. Each method relaxed both states at those spins, and followed each along the line through the minima, with closed shells kept unpolarised. Lower electronic states were searched for at both minima's structures, and not at the other points. The points take a looser SCF tolerance than the default, which moved a test's energy by under 0.2 meV. Where the carrier leaves its orbital on the defect, the difference of the two curves is extended as a straight line. Levels have Kumagai and Oba's correction (Phys. Rev. B 89, 195205), and count from that method's own band edges. The ions beyond the cell are added, as a second vibration that a point charge displaces, to the relaxation energies, Huang–Rhys factors, light, barriers and cross-sections. Cross-sections follow Alkauskas, Yan and Van de Walle (Phys. Rev. B 90, 075202), on each method's anharmonic curves. All take HSE06's electron–phonon coupling with the bands within 26 meV of the edge, uncorrected for the cell's charge, and a point charge's Sommerfeld factor at HSE06's harmonic mean mass. That analysis is by our own code. There is no spin–orbit coupling, dispersion term, vibrational entropy or narrowing of the gap by vibrations.", "lab_check": {"result": "This kind missed most of the marks that were set before it was compared with measurements. Only its levels passed. The figures are HSE06's, mostly for Si, Ge and GaN, and no gate oxide or silicon nitride was checked.", "levels": "Passed in HSE06 and DD-r²SCAN, and missed in the other two. 55 of 57 were found, and missed by 0.13 eV on average (10% of the gap), and by up to 0.67. DD-r²SCAN's missed by 0.13, HISS's by 0.18 and r²SCAN's by 0.28. Differences within a host missed by 0.14 eV, which is 90% of their mean size, though those over 0.2 eV had the right sign in 93% of pairs. The only three in oxides (Ga₂O₃ and ZnO) were all about 0.4 eV too shallow (34 to 71% of their depth). HSE06's gaps of GaN and AlN are 8% too narrow, and the other hybrids' 5 to 16% too wide. Oxides' gaps may be further off.", "relaxation_energies": "Missed. 20 were too large by 0.17 eV on average (53% of the measured mean), as an offset and not a factor, and the other hybrids' were larger still. In GaN about 0.07 eV of that comes from how the measured ones are defined. Changes within a host were good to 28%, and those over 0.1 eV had the right sign in 96% of pairs. Ten phonon energies were 37% too low, largely as they leave out the ions beyond the cell.", "light": "Missed. All 16 energies were too low, by 0.45 eV on average (17%; DD-r²SCAN's missed by 12% and HISS's by 11%) and by up to 1.3 in ZnO, though changes over 0.2 eV within a host all had the right sign. Ten widths in GaN were within 11% on average, but their order was unreliable.", "cross_sections": "Missed badly. 30 of 44 got a value. The 16 that release under three times their relaxation energy were off by a median factor of 10, and by up to 10⁵. The other 14 were off by a median factor of about 6,000, and by up to 10¹⁰ or more, nearly all too low, as were all 7 at attractive centres.", "barriers": "Missed. The cross-sections' own had a value for only 11, which missed by 0.02 eV on average, or as much as their size. Of the 16 classical barriers on the curves, 8 were under 0.1 eV, and the rest were 0.12 to 2.3 eV. So a high barrier or a small cross-section here doesn't show that the real capture is slow."}, "known_error": "A random sample, of 69 levels of 25 defects, was repeated in HSE06 in a cell about twice as large, at one k-point. In gaps over 2 eV the levels moved by 0.3% of the gap on average, the relaxation energies by 1.5% of their mean and the barriers by 5% of theirs. In narrower gaps those were 1.3%, 7% and 27%, the last mostly in a few cases. Cross-sections typically moved under twofold, but at worst by over 10⁵ (in Ge). By the later, fuller set of those repeats, about one in nine distances between the minima, and one in seven Huang–Rhys factors, moved by 10% or more. Searching 26 crossings in all coordinates changed their barriers by about 20% of their mean, and lowered 5 by over 0.1 eV. In a small cell, VASP's HSE06 repeated 172 sums of the two relaxation energies to 0.3% of their mean in the wider gaps, and to 0.5% in the narrower. In one more it ended in another electronic state, and was 55% higher. A barrier that rests on an extended curve is rough. Searching 61 defects again, with three times the random moves, found a lower state at 7 of their 183 stable charges (4%).", "definitions": "Q is the mass-weighted distance along the straight line from the higher charge's minimum (x = 0) to the lower's (x = 1). A charge's relaxation energy is its energy at the other's structure above its own minimum. Its phonon energy is from the cell's curvature along Q about that minimum, and its Huang–Rhys factor counts the phonons in its relaxation. A barrier on the curves is the least classical energy at which the two states meet, with the carrier at its band's edge. Tunnelling or a crossing off the line can make a real activation energy far lower, and a repulsive centre's field adds to it. Marcus's is (released − λ)²/4λ, for the mean relaxation energy λ, where the two are within twofold. A capture is inverted if it releases more than the final charge's relaxation energy. Light's energies are vertical ones, between the level and that band's edge. They're given where they lie in the gap and both charges keep the carrier on the defect, and don't show that it glows. A width is at half height, for a Gaussian. It takes one vibration along the line for all those in the cell, and so is narrower than they would give wherever soft and stiff ones both take part. A cross-section is for direct capture by many phonons alone, into one final structure, and is the coefficient over √(3kT/m), with the density-of-states mass. It leaves out capture through excited or hydrogen-like states, other vibrations, Auger capture and light, so a real one can be far larger. The carrier is taken to be in its band, though many oxides trap holes by themselves. A host's atom between the sites, with an empty site beside it, has sometimes just swung aside by about 1 Å, with its bonds whole. A small v is a vacancy.", "notes_with_values_in_HSE06_unless_they_name_another_method": ["In this host HSE06 traps a hole with no defect, about 0.35 eV from its band's edge. So a defect binds one only by as much as its level is deeper than that.", "Some of these results are doubtful; see the notes after them."], "band_gap_eV": {"HSE06": 5.62, "DD-r²SCAN": 6.33, "HISS": 6.49, "r²SCAN": 4.47}, "level_above_valence_band_eV": {"HSE06": 0.97, "DD-r²SCAN": 1.36, "HISS": 1.52, "r²SCAN": 0.32}, "distance_between_the_minima_u½Å": {"HSE06": 2.96, "DD-r²SCAN": 3.05, "HISS": 3.1, "r²SCAN": 2.76}, "longest_move_of_an_atom_Å": {"HSE06": 0.19, "DD-r²SCAN": 0.2, "HISS": 0.2, "r²SCAN": 0.17}, "part_of_each_relaxation_energy_from_ions_beyond_the_cell_eV": 0.29, "states": [{"charge": 2, "net_spin_μB": 1, "structure_in_HSE06": "One N lies on a 3-fold site of O, with 1 W at 1.89 Å, 1 Hf at 2.36 Å, 1 Zr at 2.37 Å and 9 O at 2.49 to 3.00 Å. One W lies on a 7-fold site of Hf, with 1 N at 1.89 Å and 6 O at 1.94 to 2.15 Å. Those two atoms are 1.89 Å apart. Only an atom's twelve nearest neighbours are counted, and others may be as near as the last.", "relaxation_is_a_rough_one_from_an_extended_curve_in": "r²SCAN", "relaxation_energy_eV": {"HSE06": 1.16, "DD-r²SCAN": 1.25, "HISS": 1.41, "r²SCAN": 0.93}, "phonon_energy_meV": {"HSE06": 30, "DD-r²SCAN": 30, "HISS": 31, "r²SCAN": 28}, "Huang_Rhys_factor": {"HSE06": 33.0, "DD-r²SCAN": 36.0, "HISS": 39.0, "r²SCAN": 26.0}}, {"charge": 1, "net_spin_μB": 0, "structure_in_HSE06": "One N lies on a 3-fold site of O, with 1 W at 1.74 Å, 1 Hf at 2.32 Å, 1 Zr at 2.35 Å and 8 O at 2.62 to 2.94 Å. One W lies on a 7-fold site of Hf, with 1 N at 1.74 Å and 6 O at 1.98 to 2.36 Å. Those two atoms are 1.74 Å apart.", "relaxation_energy_eV": {"HSE06": 1.41, "DD-r²SCAN": 1.49, "HISS": 1.61, "r²SCAN": 1.23}, "phonon_energy_meV": {"HSE06": 34, "DD-r²SCAN": 34, "HISS": 36, "r²SCAN": 33}, "Huang_Rhys_factor": {"HSE06": 36.0, "DD-r²SCAN": 38.0, "HISS": 40.0, "r²SCAN": 32.0}}], "electron_capture": {"reaction": "N_O–W_Hf(+2) + e⁻ → N_O–W_Hf(+1)", "centre": "attractive", "energy_released_eV": {"HSE06": 4.65, "DD-r²SCAN": 4.97, "HISS": 4.98, "r²SCAN": 4.14}, "Marcus's_barrier_eV": {"HSE06": 2.21, "DD-r²SCAN": 2.37, "HISS": 2.0, "r²SCAN": 2.17}, "emitted_light_eV": {"HSE06": 3.25, "DD-r²SCAN": 3.48, "HISS": 3.37, "r²SCAN": 2.91}, "its_width_at_0_K_eV": {"HSE06": 0.58, "DD-r²SCAN": 0.59, "HISS": 0.61, "r²SCAN": 0.55}, "absorbed_light_that_frees_the_carrier_eV": {"DD-r²SCAN": 6.22, "HISS": 6.38}, "doubts_on_the_cross_section": "In HSE06 the capture releases over three times its relaxation energy, where one vibration gives far too little, and other routes usually take over. An attractive centre often captures much faster through its hydrogen-like states.", "direct_multiphonon_cross_section_at_300_K_cm²": {"HSE06": "under 1e-24", "DD-r²SCAN": "under 1e-24", "HISS": "under 1e-24", "r²SCAN": "under 1e-24"}, "in_HSE06": {"coupling_eV_per_u½Å": 0.017, "coupling_taken_at": "N_O–W_Hf(+1)", "Sommerfeld_factor_at_300_K": 18.0}}, "hole_capture": {"reaction": "N_O–W_Hf(+1) + h⁺ → N_O–W_Hf(+2)", "centre": "repulsive", "energy_released_eV": {"HSE06": 0.97, "DD-r²SCAN": 1.36, "HISS": 1.52, "r²SCAN": 0.32}, "barrier_rests_on_an_extended_curve_in": "DD-r²SCAN and HISS", "barrier_on_the_curves_eV": {"HSE06": 0.01, "DD-r²SCAN": 0.0, "HISS": 0.0}, "Marcus's_barrier_eV": {"HSE06": 0.02, "DD-r²SCAN": 0.0, "HISS": 0.0, "r²SCAN": 0.13}, "emitted_light_eV": {"DD-r²SCAN": 0.11, "HISS": 0.11}, "absorbed_light_that_frees_the_carrier_eV": {"HSE06": 2.37, "DD-r²SCAN": 2.85, "HISS": 3.13, "r²SCAN": 1.55}, "direct_multiphonon_cross_section_at_300_K_cm²": {"HSE06": 7e-16, "DD-r²SCAN": 1e-15, "HISS": 9.7e-16, "r²SCAN": 9.5e-18}, "its_range_among_the_hybrids_in_decades": 0.2, "in_HSE06": {"coupling_eV_per_u½Å": 0.046, "coupling_taken_at": "N_O–W_Hf(+2)", "Sommerfeld_factor_at_300_K": 0.016, "coefficient_at_300_K_cm³_per_s": 5.1e-09, "cross_section_cm²": {"150 K": 2.3e-16, "450 K": 1.1e-15}, "its_activation_energy_near_300_K_eV": 0.03}}, "agreement_between_methods": {"the_level_lies": {"in the gap's lower half": "HSE06, DD-r²SCAN, HISS and r²SCAN"}, "the_lower_barrier_on_the_curves_is": {"the hole's": "HSE06, DD-r²SCAN, HISS and r²SCAN"}, "the_electron's_capture_is": {"inverted": "HSE06, DD-r²SCAN, HISS and r²SCAN"}, "the_hole's_capture_is": {"not inverted": "HSE06 and r²SCAN", "inverted": "DD-r²SCAN and HISS"}, "range_of_λ_among_the_hybrids_as_percent_of_its_mean": 16}, "atoms_in_HSE06": {"orbital_that_takes_the_carrier": "By Löwdin's projections at x = 0.5 and one k-point, which can make like atoms differ, it has 49% on N1 (mostly p), 13% on W1 (mostly d), 8% on O4 (mostly p) and 7% on O5 (mostly p), and 1% on the half of the atoms that is furthest from the defect.", "bonds_and_near_distances_that_change_most_Å_from_+2_to_+1": ["O6–W1 2.148 → 2.361", "O5–W1 2.086 → 2.278", "N1–W1 1.892 → 1.742", "Hf2–O5 2.218 → 2.105", "Zr2–O5 2.366 → 2.255", "Zr3–O6 2.341 → 2.239"], "columns": "atom | place at x = 0, in Å from the defect's middle | move to x = 1, in Å | moments at x = 0 and 1, in μB | Bader charges likewise", "nearest_atoms": ["N1 | -0.42 0.78 -0.33 | -0.02 0.01 -0.01 | 0.69 0.00 | -1.09 -1.33", "W1 | 0.42 -0.78 0.33 | -0.05 0.17 -0.02 | 0.01 0.00 | 3.14 2.98", "O1 | 1.34 -1.98 -0.88 | -0.04 0.08 -0.02 | 0.00 0.00 | -1.28 -1.31", "O2 | -0.83 -1.66 1.53 | -0.05 0.05 -0.01 | 0.00 0.00 | -1.29 -1.32", "O3 | 0.85 0.27 1.98 | 0.02 -0.01 0.05 | 0.04 0.00 | -1.28 -1.30", "O4 | 2.07 0.24 -0.28 | 0.06 0.02 -0.01 | 0.06 0.00 | -1.29 -1.32", "O5 | -1.11 -1.56 -0.85 | -0.10 -0.14 -0.06 | 0.08 0.00 | -1.29 -1.34", "O6 | 1.68 -2.01 1.56 | 0.01 -0.07 0.05 | 0.00 0.00 | -1.34 -1.37", "Hf1 | -2.29 2.04 0.38 | 0.01 -0.02 -0.01 | 0.01 0.00 | 2.77 2.77", "Zr1 | 0.09 2.03 -2.28 | 0.00 -0.01 0.02 | 0.01 0.00 | 2.72 2.72", "O7 | -1.19 3.28 -0.94 | 0.00 0.01 0.00 | 0.00 0.00 | -1.39 -1.39", "O8 | -3.09 0.35 -0.41 | -0.03 -0.01 0.01 | 0.03 0.00 | -1.36 -1.37", "Zr2 | 0.06 -3.09 -2.23 | -0.01 0.02 0.03 | 0.00 0.00 | 2.74 2.75", "Zr3 | 0.09 -3.08 2.90 | 0.01 0.04 -0.05 | 0.00 0.00 | 2.75 2.75", "Hf2 | -2.23 -3.05 0.34 | -0.01 0.00 -0.01 | 0.00 0.00 | 2.79 2.78"]}, "curves_in_HSE06": {"columns": "x | Q in u½Å | the cell's energy in eV above its own minimum, of N_O–W_Hf(+2) | of N_O–W_Hf(+1). Brackets mark a point that the curve leaves out, as one charge's electrons are changing their state there or before it, and a dash one that wasn't obtained.", "points": ["-1.59 | -4.70 | 2.624 | 6.679", "-1.19 | -3.53 | 1.418 | 4.897", "-0.79 | -2.35 | 0.611 | 3.381", "-0.39 | -1.16 | 0.145 | 2.099", "0.00 | 0.00 | 0.000 | 1.119", "0.25 | 0.74 | 0.057 | 0.643", "0.50 | 1.48 | 0.227 | 0.292", "0.75 | 2.22 | 0.504 | 0.074", "1.00 | 2.96 | 0.876 | 0.000", "1.34 | 3.98 | (1.342) | 0.149", "1.69 | 4.99 | – | 0.612", "2.02 | 6.00 | – | 1.414", "2.37 | 7.02 | – | 2.617"]}, "host_crystal": {"primitive_cell_Å": ["0.0000 5.0511 0.0000", "-0.0077 0.0000 5.0781", "5.2654 0.0000 -0.0080"], "supercell_matrix": [[-2, 1, -1], [1, -2, -1], [-1, -2, 1]], "nearest_image_Å": 12.5, "means_over_directions_in_r²SCAN": {"optical_permittivity": 4.88, "static_permittivity": 23.6, "mean_longitudinal_optical_phonon_meV": 83}, "masses_of_one_band_and_valley_in_HSE06": {"electron": {"density_of_states": 1.8, "harmonic_mean": 1.8}, "hole": {"density_of_states": 2.5, "harmonic_mean": 1.7}}}, "notes_on_the_results": {"notes_with_values_in_HSE06_unless_they_name_another_method": ["N_O–W_Hf(+2) is never the lowest charge (a negative U), by at least 0.42 eV: +3 and +1 are equal at 1.38 eV from the valence band's edge."]}, "run_times": ["HSE06 relaxation and search for lower electronic states in our DFT code, 3 runs (144 atoms): 31 to 35 s each on one H100.", "HSE06 in our DFT code: both charges' relaxations, the points of both curves, and the searches for lower electronic states (144 atoms): 219 s on one H100.", "HSE06 relaxation of the perfect supercell, and band edges in the primitive cell, in our DFT code (144 atoms): 24 s on one H200.", "HSE06 electron–phonon couplings with the band edges in our DFT code (144 atoms): 155 s on one H100.", "DD-r²SCAN in our DFT code: both charges' relaxations, the points of both curves, and the searches for lower electronic states (144 atoms): 252 s on one H100.", "DD-r²SCAN relaxation of the perfect supercell, and band edges in the primitive cell, in our DFT code (144 atoms): 24 s on one H200.", "HISS in our DFT code: both charges' relaxations, the points of both curves, and the searches for lower electronic states (144 atoms): 343 s on one H100.", "HISS relaxation of the perfect supercell, and band edges in the primitive cell, in our DFT code (144 atoms): 34 s on one H200.", "r²SCAN in our DFT code: both charges' relaxations, the points of both curves, and the searches for lower electronic states (144 atoms): 1,269 s on 32 vCPUs (AMD EPYC 9755).", "r²SCAN relaxation of the perfect supercell, and band edges in the primitive cell, in our DFT code (144 atoms): 17 s on 32 vCPUs (AMD EPYC)."]}